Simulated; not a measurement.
{"formula": "C16H16ClN3O4", "space_group": "P-1", "property": "orbital make-up of the electronic states", "method": {"name": "r²SCAN+rVV10, with Löwdin's projections of the states", "program": "our DFT code", "known_error": "In our tests on 61 crystals, our DFT code and VASP agreed within 0.05 eV on a centre and 1 point on a share nine times in ten, but another choice of orbitals often changes a share by 10 to 60% of itself, and typically moves a centre by 0.1 eV, or by 0.3 for an early metal's d and 0.7 for a metal's p."}, "notes": ["Our DFT code projects the states on free atoms' orbitals, made orthogonal by Löwdin's method, and our own script averages over energy, so counts and shares are approximate.", "A shell's centre is the mean energy of the middle 80% of its filled states, over all its element's atoms, and its marks are the means around their 10% and 90% points. Its count includes its share of the bonds, so a formally empty shell has one too.", "Energies are from the valence-band top, and states are counted down to −12 eV. A shell may have gaps between its marks, so its centre is a mean and needn't be a level. Weight in a distant band can pull a mark far out, and the centre too.", "The shares of the highest filled and the lowest empty state are means over any states that are degenerate with them. Those within 0.3 eV can differ, since a flatter band nearby can outweigh that state.", "The rest of the states lies in shells that aren't named, such as most elements' outer s, or in no orbital, as between the atoms.", "The remaining notes are on the crystal's structure and ground state.", "In a crystal of molecules, the gap in r²SCAN+rVV10 was typically 35 to 45% narrower than by G₀W₀ in our tests."], "caution": "Some of these results are doubtful; see the notes after them.", "values": {"filled_shells": {"C 2p": {"electrons_per_atom": 2.7, "centre_eV": -4.71, "lower_mark_eV": -9.1, "upper_mark_eV": -1.0}, "H 1s": {"electrons_per_atom": 0.7, "centre_eV": -4.95, "lower_mark_eV": -9.5, "upper_mark_eV": -2.0}, "O 2p": {"electrons_per_atom": 4.3, "centre_eV": -3.72, "lower_mark_eV": -7.4, "upper_mark_eV": -1.0}, "N 2p": {"electrons_per_atom": 3.1, "centre_eV": -4.39, "lower_mark_eV": -10.1, "upper_mark_eV": -1.0}, "Cl 3p": {"electrons_per_atom": 5.2, "centre_eV": -2.25, "lower_mark_eV": -5.5, "upper_mark_eV": -1.1}}, "shares_within_0.3_eV_of_the_valence_band_top_percent": {"C 2p": 86, "H 1s": 6, "N 2p": 3, "O 2p": 2, "Cl 3p": 1, "the rest": 2}, "shares_within_0.3_eV_of_the_conduction_band_bottom_percent": {"C 2p": 48, "O 2p": 23, "N 2p": 22, "H 1s": 2, "the rest": 4}, "shares_of_the_highest_filled_state_percent": {"C 2p": 86, "H 1s": 6, "N 2p": 3, "O 2p": 2, "Cl 3p": 1, "the rest": 2}, "shares_of_the_lowest_empty_state_percent": {"C 2p": 46, "N 2p": 26, "O 2p": 22, "H 1s": 1, "the rest": 4}}, "structure": {"cell": {"a": 8.866, "b": 10.189, "c": 11.12, "alpha": 123.15, "beta": 91.94, "gamma": 109.24}, "sites": [["C", "2i", 0.0611, 0.1682, 0.2475], ["C", "2i", 0.0513, 0.2994, 0.2443], ["C", "2i", 0.1245, 0.7355, 0.14], ["C", "2i", 0.1673, 0.2086, 0.3693], ["C", "2i", 0.1504, 0.4713, 0.3616], ["C", "2i", 0.1474, 0.6103, 0.3479], ["C", "2i", 0.1438, 0.2771, 0.8586], ["C", "2i", 0.2062, 0.7813, 0.5029], ["C", "2i", 0.2616, 0.3793, 0.4879], ["C", "2i", 0.256, 0.5132, 0.4852], ["C", "2i", 0.2465, 0.6783, 0.1653], ["C", "2i", 0.3526, 0.1532, 0.06], ["C", "2i", 0.3615, 0.6965, 0.6156], ["C", "2i", 0.375, 0.8305, 0.588], ["C", "2i", 0.3857, 0.6779, 0.1132], ["C", "2i", 0.4315, 0.7119, 0.0032], ["H", "2i", 0.0306, 0.7303, 0.8504], ["H", "2i", 0.0104, 0.9657, 0.845], ["H", "2i", 0.0226, 0.5746, 0.2917], ["H", "2i", 0.113, 0.7659, 0.5613], ["H", "2i", 0.0963, 0.1406, 0.767], ["H", "2i", 0.1769, 0.1061, 0.3704], ["H", "2i", 0.1669, 0.2958, 0.965], ["H", "2i", 0.2228, 0.0643, 0.0082], ["H", "2i", 0.2552, 0.3492, 0.8466], ["H", "2i", 0.3095, 0.7232, 0.7105], ["H", "2i", 0.3438, 0.4108, 0.5834], ["H", "2i", 0.3678, 0.2725, 0.1649], ["H", "2i", 0.4234, 0.0938, 0.079], ["H", "2i", 0.4164, 0.9576, 0.6939], ["H", "2i", 0.465, 0.8383, 0.5247], ["H", "2i", 0.4852, 0.7079, 0.6482], ["O", "2i", 0.024, 0.3423, 0.852], ["O", "2i", 0.1592, 0.8412, 0.1141], ["O", "2i", 0.3334, 0.6574, 0.8915], ["O", "2i", 0.4067, 0.1889, 0.9561], ["N", "2i", 0.2536, 0.6231, 0.2514], ["N", "2i", 0.39, 0.5918, 0.2523], ["N", "2i", 0.4692, 0.6243, 0.1687], ["Cl", "2i", 0.2056, 0.9529, 0.4936]], "relaxed_in": "r²SCAN+rVV10", "starting_structure": "a measured one from the Crystallography Open Database"}, "ground_state": {"method": "r²SCAN+rVV10", "program": "our DFT code", "energy_above_hull_meV_per_atom": 282, "magnetic_order": "none"}, "notes_on_the_results": {"notes": ["What a shell has below the lowest energy that is counted, as in the 2s bands of N, O and F, is left out, so its count can be short. That limit may run through a band here, so the marks and centres of N 2p may depend on it.", "The remaining notes are on the crystal's structure and ground state.", "The crystal's relaxation moved far from the starting structure.", "Its volume ends 8% smaller than in the measured structure from which it began. The calculation leaves out thermal and zero-point expansion."]}, "run_times": {"this_property": ["Our DFT code, r²SCAN+rVV10 single point with density of states (80 atoms, 3×3×3 k-mesh, 294-point k-mesh for the density of states): 2.8 min on 16 vCPUs (AMD EPYC)."]}}